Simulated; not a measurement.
{"formula": "Ba3In2Al", "space_group": "P2_1/c", "property": "plasma frequency and Fermi velocity", "method": {"name": "r²SCAN", "program": "The DFT code and BoltzTraP2 26.3.1", "known_error": "In our tests on 28 metals, its plasma frequencies missed the measured ones by 13% in the median and were mostly too high, most of all in the magnets Fe and FeSn, at 1.7 and 2.6 times the measured."}, "notes": ["BoltzTraP2 interpolated the bands from 504 irreducible k-points. The sums over the Fermi surface are at 300 K, without spin–orbit coupling. The plasma frequency is Drude's, unscreened. All electrons are taken to have one mean free path λ, which isn't calculated. Correlations that make electrons heavier are left out."], "caution": "The crystal's structure or ground state is in some doubt; see the notes after the results.", "structure": {"cell": {"a": 8.451, "b": 11.029, "c": 10.223, "beta": 98.45}, "sites": [["Ba", "4e", 0.148, 0.1311, 0.4733], ["Ba", "4e", 0.2488, 0.6898, 0.7575], ["Ba", "4e", 0.3251, 0.0594, 0.8598], ["In", "4e", 0.0421, 0.0805, 0.1182], ["In", "4e", 0.4438, 0.6064, 0.0726], ["Al", "4e", 0.3609, 0.1522, 0.1908]], "relaxed_in": "r²SCAN", "starting_structure": "a calculated one from the Alexandria database"}, "values": {"plasma_frequency_eV": 1.14, "rms_fermi_velocity_1e5_m_per_s": 1.83, "resistivity_times_mean_free_path_1e-16_ohm_m2": 74.4, "lowest_plasma_frequency_eV": 1.05, "highest_plasma_frequency_eV": 1.28, "resistivity_times_mean_free_path_along_best_axis_1e-16_ohm_m2": 58.8, "resistivity_times_mean_free_path_along_worst_axis_1e-16_ohm_m2": 86.2}, "ground_state": {"method": "r²SCAN", "program": "dft", "energy_above_hull_meV_per_atom": 100, "magnetic_order": "none"}, "notes_on_the_results": {"notes": ["The plasma frequency is 1.28 eV at 13° from the normal to the ab plane, 1.08 at 13° from a and 1.05 along b, with a root mean square of 1.14. On their own k-mesh, these sums have 0.59 states per eV and atom at the Fermi level.", "The resistivity times λ is 58.8 × 10⁻¹⁶ Ω m² at 18° from the normal to the ab plane, 85.5 at 18° from a and 86.2 along b, with a harmonic mean of 74.4.", "The remaining notes are on the crystal's structure and ground state.", "The crystal's relaxation moved far from the starting structure.", "Started from a learned potential's guess instead, DFT relaxes the crystal into another form, with space group P2_1/c and 40.17 Å³ per atom, which is 16 meV per atom lower, and which the energy above the hull doesn't count."]}, "run_times": {"this_property": ["r²SCAN single point with band energies, 7 runs (24 atoms, 60 k-points): from 50 s (bands at 32 k-points) to 3.1 min (bands at 320 k-points) on 16 vCPUs (Intel Xeon), summing to 15 min.", "BoltzTraP2, band interpolation and Boltzmann transport, 4 runs (24 atoms): from 3 s (10 bands, 32 irreducible k-points) to 5 s (11 bands, 504 irreducible k-points) on 4 vCPUs (AMD EPYC), summing to 14 s.", "Together these used 3.9 vCPU-hours."]}}